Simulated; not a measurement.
{"formula": "ScIrBi", "space_group": "F-43m", "property": "optical response and colour of a metal", "method": {"name": "r²SCAN", "program": "dft", "known_error": "In our tests on 21 metals, its reflectance near 633 nm missed the measured one by 4 percentage points in the median, but by 19 to 28 in copper, TiN and AuAl₂, and in an earlier test by 38 in VN."}, "notes": ["The spectrum is that of independent particles, without local fields or spin–orbit coupling. The free electrons' damping isn't calculated, but taken as 0.1 eV. The transitions between bands are smeared by 0.1 eV, and their lifetimes, which would smooth peaks and dips, are left out.", "A reflectance is a flat surface's at normal incidence, and the colour is that of its mirror reflection in daylight. They and ε are means over polarisations. The film is free-standing and has that mean ε, and the sunlight is AM1.5G. The sphere is far smaller than the wavelength, and a value for a range is a mean over photon energy.", "The lowest plasmon is taken as the first energy at which ε₁ rises through zero with an ε₂ under 2, or under 5 if that zero is sharp. The strongest peak of energy loss can lie far higher."], "structure": {"cell": {"a": 6.441}, "sites": [["Sc", "4a", 0, 0, 0], ["Ir", "4c", 0.25, 0.25, 0.25], ["Bi", "4b", 0.5, 0.5, 0.5]], "relaxed_in": "r²SCAN", "starting_structure": "a calculated one from the Open Quantum Materials Database"}, "values": {"unscreened_plasma_energy_of_free_electrons_eV": 4.36, "lowest_plasmon_eV": 1.38, "interband_onset_eV": null, "width_of_clear_window_above_plasmon_eV": 0.0, "reflectance_percent": {"450 nm": 41, "550 nm": 43, "633 nm": 36, "650 nm": 33}, "permittivity_at_633_nm": {"ε1": 14, "ε2": 5.2}, "interband_ε2": {"0.5 eV": 7.4, "0.75 eV": 25, "1 eV": 9.4, "1.25 eV": 4.0, "1.5 eV": 2.5, "2 eV": 6.2, "3 eV": 15, "5 eV": 12}, "colour_CIELAB": {"L*": 70, "a*": -4, "b*": 0, "C*": 4}, "sunlight_absorbed_by_an_opaque_piece_percent": 56, "daylight_through_a_10_nm_film_percent": 32, "absorption_of_a_small_sphere_in_water_um2_per_um3": {"400 to 700 nm": 8.6, "700 to 1350 nm": 12}, "mean_interband_ε2_from_800_to_2500_nm": 10}, "ground_state": {"method": "r²SCAN", "program": "dft", "energy_above_hull_meV_per_atom": 54, "magnetic_order": "none"}, "notes_on_the_results": {"notes": ["With the transitions between bands, the lowest plasmon lies at 1.38 eV, where the mean ε₁ rises through zero and ε₂, with the free electrons' part, is 3.7. With such a loss a zero counts only if its width is under a fifth of its energy, and this one's width is 0.27 eV, which depends on the assumed damping.", "Up to 8 eV, the mean ε₂ of the transitions between bands has local peaks of 26 at 0.8 eV, 15 at 3.2 eV, 17 at 4.5 eV and 20 at 5.3 eV. It is already over 1 at 0.3 eV, the lowest energy that is looked at, so no onset is given. It is over 1 at the plasmon, so no clear window, in which it would stay under 1, opens there.", "Between 0.5 and 5 eV, a small sphere of it in water absorbs with its most prominent peak at 1.29 eV, where its cross-section for each volume is 30 μm² per μm³ and ε is −2.7 + 4.5i. The sphere's plasmon needs ε₁ near −3.5 and a small ε₂."]}, "run_times": {"this_property": ["r²SCAN single point with independent-particle optics (3 atoms, 1,024 k-points, 52 bands, k·p interpolation between the k-points): 24 s on 4 vCPUs (AMD EPYC)."]}}